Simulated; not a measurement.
{"formula": "Ba6Hf5S16", "space_group": "I4/mmm", "property": "Bader charges", "method": {"name": "r²SCAN+rVV10, with Bader's analysis of the density", "program": "our DFT code", "known_error": "In our tests on over 100 crystals, our DFT code's and VASP's mean charges of an element differed by 0.01 e in the median, and by about 0.3 e at most, in perchlorates, where our DFT code's match a calculation with all the electrons."}, "notes": ["Sites are numbered by element in the order of the structure's list, and are given only where an element's atoms differ by 0.05 e or more.", "A Bader charge is not an oxidation state: in a salt it's usually smaller, and in an alloy it also counts how the atoms share the space.", "Our own script averages the atoms' charges, and gives any maximum of the density on a bond between two like atoms of a non-metal or metalloid to those atoms.", "The values leave out spin–orbit coupling."], "caution": "The crystal's structure or ground state is in some doubt; see the notes after the results.", "values": {"mean_charges_e": {"Ba": 1.55, "Hf": 2.25, "S": -1.29}, "charges_of_unlike_sites_e": {"S1": -1.28, "S2": -1.28, "S3": -1.28, "S4": -1.33, "S5": -1.28, "S6": -1.28}, "mean_basin_volumes_Å3": {"Ba": 27.4, "Hf": 11.7, "S": 28.8}}, "structure": {"cell": {"a": 4.968, "c": 55.343}, "sites": [["Ba", "4e", 0, 0, 0.2821], ["Ba", "4e", 0, 0, 0.3672], ["Ba", "4e", 0, 0, 0.4555], ["Hf", "2a", 0, 0, 0], ["Hf", "4e", 0, 0, 0.0903], ["Hf", "4e", 0, 0, 0.1813], ["S", "4c", 0, 0.5, 0], ["S", "4e", 0, 0, 0.045], ["S", "4e", 0, 0, 0.135], ["S", "4e", 0, 0, 0.2261], ["S", "8g", 0, 0.5, 0.0897], ["S", "8g", 0, 0.5, 0.1788]], "relaxed_in": "r²SCAN+rVV10", "starting_structure": "a calculated one from the Materials Project"}, "ground_state": {"method": "r²SCAN+rVV10", "program": "our DFT code", "energy_above_hull_meV_per_atom": 17, "magnetic_order": "none"}, "notes_on_the_results": {"notes": ["The remaining notes are on the crystal's structure and ground state.", "At its size, the gap in r²SCAN+rVV10 is typically 20 to 40% too narrow, by our tests, and can be under half the real one."]}, "run_times": {"this_property": ["Our DFT code, r²SCAN+rVV10 single point with Bader charges (27 atoms, 81 k-points): 38 s on 16 vCPUs (AMD EPYC)."]}}